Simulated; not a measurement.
{"formula": "Na2BaNb2O7", "space_group": "Imm2", "property": "relaxed structure and formation energy", "method": {"name": "r²SCAN", "program": "dft", "known_error": "On oxides and halides in our tests, it missed measured formation enthalpies by 0.07 eV per atom and volumes by 1% on average. Its competing phases and elements may have used any of our builds. Put on one zero, their energies agreed within 0.13 meV per atom in nine of ten, but about one magnetic run in fifty ended in another state."}, "notes": ["A learned potential took the relaxation's first steps, and DFT finished it. No distortion of lower symmetry was looked for, except any that an order of spins or orbitals brings, so the crystal may be unstable against one.", "The hull is built from a list of measured and predicted phases of these elements, in the same method. Most of those were relaxed by a learned potential and then loosely by DFT, which in a few left the potential's cell as it was.", "In our tests the cohesive energies of 22 transition metals missed by 0.4 eV per atom on average, and a compound carries its elements' errors in proportion.", "A label such as O1 counts that element's sites, in the structure's order.", "The formation energy is relative to bcc Na, bcc Ba, bcc Nb and O₂ molecules.", "Our list of phases has no other structure of this formula, so none was compared.", "The gap in r²SCAN is typically 20 to 30% too narrow, by our tests."], "values": {"formation_energy_eV_per_atom": -2.818, "energy_above_hull_meV_per_atom": 30, "cohesive_energy_eV_per_atom": 5.9, "band_gap_eV": 2.87, "gap_is_direct": false, "least_direct_gap_eV": 3.49, "density_g_per_cm3": 4.89, "volume_Å3_per_atom": 13.63, "magnetic_order": "none", "dimensions_of_bonding": 3, "is_polar": true, "nearest_neighbours_Å": {"Nb–O": 1.85, "Na–O": 2.22, "Ba–O": 2.78}, "neighbours": {"Na": "6 O (4 at 2.22 to 2.27, 1 at 2.66 and 1 at 3.08 Å) and 4 Na at 2.93 Å", "Ba": "12 O at 2.78 to 3.03 Å [BaO₁₂ cuboctahedron]", "Nb": "6 O (5 at 1.85 to 2.11 and 1 at 2.37 Å) [NbO₆ octahedron, uneven bonds, angles 81 to 100°]", "O1": "2 Nb at 2.11 Å (167° apart) and 4 Ba (2 at 2.80 and 2 at 3.03 Å)", "O2": "2 Nb at 2.02 Å (166° apart), 2 Ba at 2.78 and 2.94 Å and 1 Na at 3.08 Å", "O3": "1 Nb at 1.85 Å and 4 Na (1 at 2.22, 1 at 2.25 and 2 at 2.27 Å)", "O4": "2 Nb at 1.87 and 2.37 Å (174° apart), 1 Na at 2.66 Å and 2 Ba at 2.83 Å"}, "shortest_distances_of_other_pairs_Å": {"Na–Nb": 3.2, "Ba–Nb": 3.55}, "lowest_mixture_of_other_formulas": [{"formula": "Ba5Nb4O15", "space_group": "P-3m1", "share_of_atoms": 0.4, "formation_energy_eV_per_atom": -3.21, "structure_is_from": "the Materials Project"}, {"formula": "NaNbO3", "space_group": "R3c", "share_of_atoms": 0.333, "formation_energy_eV_per_atom": -2.741, "structure_is_from": "the Materials Project"}, {"formula": "Na3NbO4", "space_group": "C2/m", "share_of_atoms": 0.267, "formation_energy_eV_per_atom": -2.438, "structure_is_from": "the Materials Project"}], "energy_above_that_mixture_meV_per_atom": 30}, "structure": {"cell": {"a": 4.004, "b": 19.304, "c": 4.231}, "sites": [["Na", "4d", 0, 0.2591, 0], ["Ba", "2a", 0, 0, 0.4724], ["Nb", "4d", 0, 0.3914, 0.4549], ["O", "2b", 0, 0.5, 0.5113], ["O", "4d", 0, 0.0997, -0.0009], ["O", "4d", 0, 0.296, 0.5035], ["O", "4d", 0, 0.3967, 0.0141]], "relaxed_in": "r²SCAN", "before_relaxation": {"source": "a calculated one from the Alexandria database", "space_group": "Imm2", "cell": {"a": 4.049, "b": 19.508, "c": 4.368}, "sites": [["Na", "4d", 0, 0.2614, 0], ["Ba", "2a", 0, 0, 0.4655], ["Nb", "4d", 0, 0.392, 0.4505], ["O", "2b", 0, 0.5, 0.5211], ["O", "4d", 0, 0.099, 0.0001], ["O", "4d", 0, 0.2961, 0.5052], ["O", "4d", 0, 0.3972, 0.0208]]}}, "notes_on_the_results": {"notes": ["Through its 6 O, Na shares edges with 4 Na and 4 Nb, and corners with 4 Na (Na–O–Na 124 to 143°) and 4 Ba. Through its 12 O, Ba shares faces with 4 Ba and 8 Nb, and corners with 8 Na and 4 Ba. Through its 6 O, Nb shares faces with 4 Ba, edges with 4 Na, and corners with 5 Nb (Nb–O–Nb 166 to 174°).", "No moments survive from a start with parallel spins.", "The band gap is indirect, from the zone-boundary point k = (0.5, 0, 0.5) to the zone-boundary point k = (0, 1, 0). The least direct gap lies at Γ. Here k is in the reciprocal axes of the conventional cell."]}, "run_times": {"relaxation_and_ground_state": ["The learned potential PET-MAD, first guess at the structure, which DFT may not use (12 atoms): 11 s on 4 vCPUs (AMD EPYC).", "r²SCAN single point, 2 runs (12 atoms): 20 s (243 k-points) and 29 s (64 k-points, spin-polarised) on 4 vCPUs (Intel Xeon).", "r²SCAN relaxation (12 atoms, 64 k-points, 7 steps): 33 s on 4 vCPUs (Intel Xeon).", "r²SCAN single point with band energies, 2 runs (12 atoms, 64 k-points): 27 s (bands at 23 k-points) and 32 s (bands at 95 k-points) on 4 vCPUs (Intel Xeon).", "Together these used 10 vCPU-minutes."]}}